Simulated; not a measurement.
{"formula": "Y3Pd2Zn", "space_group": "P-3m1", "property": "optical response and colour of a metal", "method": {"name": "r²SCAN", "program": "dft", "known_error": "In our tests on 21 metals, its reflectance near 633 nm missed the measured one by 4 percentage points in the median, but by 19 to 28 in copper, TiN and AuAl₂, and in an earlier test by 38 in VN."}, "notes": ["The spectrum is that of independent particles, without local fields or spin–orbit coupling. The free electrons' damping isn't calculated, but taken as 0.1 eV. The transitions between bands are smeared by 0.1 eV, and their lifetimes, which would smooth peaks and dips, are left out.", "A reflectance is a flat surface's at normal incidence, and the colour is that of its mirror reflection in daylight. They and ε are means over polarisations. The film is free-standing and has that mean ε, and the sunlight is AM1.5G. The sphere is far smaller than the wavelength, and a value for a range is a mean over photon energy. The dip is the lowest clear local minimum from 390 to 750 nm, and its place is only rough.", "The lowest plasmon is taken as the first energy at which ε₁ rises through zero with an ε₂ under 2, or under 5 if that zero is sharp. The strongest peak of energy loss can lie far higher. Over 8 eV ε₁ often grazes zero, so the plasmon can be many eV wide, and another zero could have counted. Its energy hasn't been tested against measurement."], "caution": "The crystal's structure or ground state is in some doubt; see the notes after the results.", "structure": {"cell": {"a": 4.978, "c": 12.194}, "sites": [["Y", "2c", 0, 0, 0.2462], ["Y", "2d", "1/3", "2/3", 0.0797], ["Y", "2d", "1/3", "2/3", 0.5827], ["Pd", "1a", 0, 0, 0], ["Pd", "1b", 0, 0, 0.5], ["Pd", "2d", "1/3", "2/3", 0.8274], ["Zn", "2d", "1/3", "2/3", 0.3304]], "relaxed_in": "r²SCAN", "starting_structure": "a calculated one from the Alexandria database"}, "values": {"unscreened_plasma_energy_of_free_electrons_eV": 4.31, "least_unscreened_plasma_energy_over_polarisations_eV": 3.95, "polarisation_of_plasmon_and_onset": "across c", "lowest_plasmon_eV": 11.67, "interband_onset_eV": null, "reflectance_percent": {"450 nm": 29, "550 nm": 44, "633 nm": 51, "650 nm": 52}, "permittivity_at_633_nm": {"ε1": -3.8, "ε2": 7.8}, "dip_in_reflectance": {"wavelength_nm": 400, "reflectance_percent": 27}, "interband_ε2": {"0.5 eV": 75, "0.75 eV": 34, "1 eV": 16, "1.25 eV": 11, "1.5 eV": 6.9, "2 eV": 7.5, "3 eV": 5.7, "5 eV": 9.3}, "plasmonic_quality_−ε1/ε2_at_633_nm": 0.48, "colour_CIELAB": {"L*": 72, "a*": 3, "b*": 19, "C*": 19}, "sunlight_absorbed_by_an_opaque_piece_percent": 39, "daylight_through_a_10_nm_film_percent": 52, "width_of_hyperbolic_range_eV": 0.0, "absorption_of_a_small_sphere_in_water_um2_per_um3": {"400 to 700 nm": 30, "700 to 1350 nm": 8.1}, "mean_interband_ε2_from_800_to_2500_nm": 24}, "ground_state": {"method": "r²SCAN", "program": "dft", "energy_above_hull_meV_per_atom": 32, "magnetic_order": "none"}, "notes_on_the_results": {"notes": ["The free electrons' plasma energy is 4.31 eV (4.5 across c and 4.0 along c). The plasmon is given for light polarised across c, where the crystal conducts best. That polarisation's ε₁ first rises through zero at 2.48 eV, but with an ε₂ of 5.5 that is too damped to count as a plasmon. The lowest zero that is sharp, or has little loss, is the plasmon at 11.67 eV.", "Up to 8 eV, the mean ε₂ of the transitions between bands has a local peak of 11 at 4.3 eV. For light polarised across c, the ε₂ of the transitions between bands is already over 1 at 0.3 eV, the lowest energy that is looked at, so no onset is given. A clear window, in which it stays under 1 just above the plasmon, is looked for only where the plasmon lies under 5 eV.", "Between 0.5 and 5 eV, a small sphere of it in water absorbs with its most prominent peak at 2.36 eV, where its cross-section for each volume is 38 μm² per μm³ and ε is −2.0 + 6.0i for the polarisation that absorbs most. By 5 eV that cross-section has risen further, to 54. The sphere's plasmon needs ε₁ near −3.5 and a small ε₂.", "From 4.54 eV to 4.64 eV, ε₁ is negative for one polarisation and positive for another, and that is the widest of several such stretches. But to count as hyperbolic it has to be larger in size than ε₂ in both, and no such range is 0.05 eV wide. Within that stretch it comes nearest at 4.60 eV, where ε is 0.23 + 9.9i across c and −0.21 + 10i along c.", "The remaining notes are on the crystal's structure and ground state.", "Another structure of this formula, one from Alexandria in space group P4/mmm, lies 11 meV per atom below the crystal."]}, "run_times": {"this_property": ["r²SCAN single point with independent-particle optics (12 atoms, 243 k-points, 207 bands, k·p interpolation between the k-points): 1.9 min on 4 vCPUs (Intel Xeon)."]}}